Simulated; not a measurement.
{"formula": "Y3CuSe2", "space_group": "C2/m", "property": "band gap", "method": {"name": "HSE06, without phonons or spin–orbit coupling", "program": "dft", "known_error": "In our tests HSE06 closed several narrow gaps, of up to 0.3 eV, and an optical one of 0.75 eV. A zero can also be false where the real crystal has a lower symmetry."}, "notes": ["The calculation keeps the crystal's symmetry, so it could miss a gap that needs orbitals or charges to order, or atoms to pair."], "structure": {"cell": {"a": 6.933, "b": 12.089, "c": 7.224, "beta": 108.91}, "sites": [["Y", "4i", 0.2602, 0, 0.759], ["Y", "8j", 0.2491, 0.3299, 0.7588], ["Cu", "4g", 0, 0.332, 0], ["Se", "2a", 0, 0, 0], ["Se", "2d", 0, 0.5, 0.5], ["Se", "4h", 0, 0.1617, 0.5]], "relaxed_in": "r²SCAN", "starting_structure": "a calculated one from the Alexandria database"}, "values": {"band_gap_eV": 0.0}, "ground_state": {"method": "r²SCAN", "program": "dft", "energy_above_hull_meV_per_atom": 51, "band_gap_eV": 0.0, "magnetic_order": "none"}, "run_times": {"this_property": ["HSE06 single point with band energies (12 atoms, 4×4×4 k-mesh, bands at 10 k-points): 46 s on 16 vCPUs (AMD EPYC).", "HSE06 single point (12 atoms, 4×4×4 k-mesh): 35 s on 16 vCPUs (AMD EPYC).", "Together these used 22 vCPU-minutes."]}}